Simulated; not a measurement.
{"formula": "Y2CuAu", "space_group": "Amm2", "property": "plasma frequency and Fermi velocity", "method": {"name": "r²SCAN", "program": "The DFT code and BoltzTraP2 26.3.1", "known_error": "In our tests on 28 metals, its plasma frequencies missed the measured ones by 13% in the median and were mostly too high, most of all in the magnets Fe and FeSn, at 1.7 and 2.6 times the measured."}, "notes": ["BoltzTraP2 interpolated the bands from 914 irreducible k-points. The sums over the Fermi surface are at 300 K, without spin–orbit coupling. The plasma frequency is Drude's, unscreened. All electrons are taken to have one mean free path λ, which isn't calculated. Correlations that make electrons heavier are left out."], "structure": {"cell": {"a": 4.548, "b": 3.759, "c": 10.668}, "sites": [["Y", "2a", 0, 0, 0], ["Y", "2b", 0.5, 0, 0.2778], ["Cu", "2a", 0, 0, 0.7179], ["Au", "2b", 0.5, 0, 0.5614]], "relaxed_in": "r²SCAN", "starting_structure": "a calculated one from the Alexandria database"}, "values": {"plasma_frequency_eV": 3.74, "rms_fermi_velocity_1e5_m_per_s": 4.09, "resistivity_times_mean_free_path_1e-16_ohm_m2": 15.3, "lowest_plasma_frequency_eV": 3.23, "highest_plasma_frequency_eV": 4.18, "resistivity_times_mean_free_path_along_best_axis_1e-16_ohm_m2": 12.5, "resistivity_times_mean_free_path_along_worst_axis_1e-16_ohm_m2": 20.5}, "ground_state": {"method": "r²SCAN", "program": "dft", "energy_above_hull_meV_per_atom": 6, "magnetic_order": "none"}, "notes_on_the_results": {"notes": ["The plasma frequency is 4.18 eV along b, 3.74 along a and 3.23 along c, with a root mean square of 3.74. On their own k-mesh, these sums have 0.73 states per eV and atom at the Fermi level.", "The resistivity times λ is 12.5 × 10⁻¹⁶ Ω m² along b, 14.7 along a and 20.5 along c, with a harmonic mean of 15.3."]}, "run_times": {"this_property": ["r²SCAN single point with band energies, 4 runs (4 atoms, 480 k-points): from 15 s (bands at 369 k-points) to 25 s (bands at 320 k-points) on 4 vCPUs (AMD EPYC), summing to 81 s.", "r²SCAN single point with band energies (4 atoms, 480 k-points, bands at 914 k-points): 12 s on 16 vCPUs (AMD EPYC).", "BoltzTraP2, band interpolation and Boltzmann transport, 3 runs (4 atoms, 4 bands): from 4 s (136 irreducible k-points) to 6 s (914 irreducible k-points) on 4 vCPUs (AMD EPYC), summing to 14 s.", "Together these used 9.5 vCPU-minutes."]}}